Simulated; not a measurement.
{"formula": "Pt2Si", "space_group": "I4/mmm", "property": "core-level shift in X-ray photoemission", "of": {"line": "Si 2p", "reference": "silicon, in space group 227"}, "method": {"name": "r²SCAN without spin–orbit coupling, with a core electron lifted to the Fermi level on one atom in a supercell of 24 atoms, and the valence electrons relaxed (ΔSCF). Our own script subtracts the reference crystal's result", "program": "VASP 6.6.1, with our DFT code and pydefect 0.10.1 for a charged supercell's images", "known_error": "In our tests on 43 lines of metals it missed the measured shifts by 0.3 eV on average, and Pd's and Pt's in intermetallics were about 0.6 too high."}, "notes": ["The reference is counted from its valence band's top, so the shift is higher than it would be from its Fermi level, by up to its gap. The reference's hole is corrected for its periodic images, and that is subtracted with it.", "A positive shift is a higher binding energy than the reference's. The initial-state part is from the level's depth in the ground state, and the screening part is positive where the hole is screened less well than in the reference. Satellites, vibrations and surfaces are left out.", "The level's depth is from the crystal's own cell, and the screening part from two runs of the supercell with the same settings, with the hole and without. There the hole's atom is a species of its own, and the others may have softer PAW files.", "The reference was calculated at its measured structure."], "structure": {"cell": {"a": 3.945, "c": 5.952}, "sites": [["Pt", "4d", 0, 0.5, 0.25], ["Si", "2a", 0, 0, 0]], "relaxed_in": "r²SCAN", "starting_structure": "a measured one from the Crystallography Open Database"}, "values": {"binding_energy_from_the_fermi_level_eV": 100.28, "binding_energy_shift_eV": 1.49, "initial_state_part_eV": 1.6, "screening_part_eV": -0.11, "counted_from": "the Fermi level", "reference_counted_from": "the valence band's top"}, "ground_state": {"method": "r²SCAN", "program": "our DFT code", "energy_above_hull_meV_per_atom": 0, "magnetic_order": "none"}, "run_times": {"this_property": ["Our DFT code, r²SCAN DFPT permittivity and Born charges with their ground state (2 atoms, 9×9×9 k-mesh, 9×9×9 k-mesh for the density and further k-points of its own for the field's response): 3 s on 4 vCPUs (AMD EPYC).", "pydefect, image-charge correction: 2 s on 4 vCPUs (AMD EPYC).", "Its runs, timed or not, include those on its reference."]}}